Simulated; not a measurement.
{"material": "amorphous Ta₀.₆Dy₀.₄O₂.₁ on GaN", "family": "amorphous insulators on GaN and silicon carbide", "design": {"channel": "GaN", "host": "Ta", "guest": "Dy", "share": 0.4, "nitrogen": 0}, "what": "one cell of amorphous Ta₀.₆Dy₀.₄O₂.₁", "formula": "Dy12Ta18O63", "method": "Quenched from the melt with the learned potential PET-MAD, which also gave the vibrations, and relaxed with its cell in r²SCAN (our DFT code). The gap with vibrations is from one snapshot, so its difference from the gap at rest is noisy. A gap is at Γ. It passes over one filled level for every 20 anions, and up to as many empty ones that are spread over fewer than ten atoms. The optical permittivity is from r²SCAN in VASP.", "check_against_measurements": {"summary": "Barriers for holes were compared with 18 photoemission values from three groups, mostly of simple oxides on GaN. A change of insulator within one group's values was 0.63 eV off, against 1.03 eV for predicting no change, but among the metal oxides alone it was hardly better than predicting no change. Barriers for electrons failed the same check (1.6 eV off, no better than no change), and oxynitrides, the interface's own dipole and the other properties are unchecked.", "properties": {"barrier for holes": {"bar": "missed, with an error in a change of 0.63 eV, where 0.5 was allowed and predicting no change gives 1.03", "least_change_taken_as_resolved": "0.65 eV"}}, "failed": {"barrier for electrons": "an error in a change of 1.63 eV, against a bar of 0.50 and 1.60 for predicting no change"}}, "known_limit": "Against 12 measured cases on GaN and SiC, ten of this method's conduction edges were within about 0.8 eV, as often high as low. MgO's was about 3 eV too low, and that of an oxide of Al and Ti 1.5 eV too high. So a change in the barrier for electrons between insulators was no better than predicting none. Where our DFT code holds a lanthanide's 4f shell in the core, it uses pslibrary's PAW files with an added f projector. That projector was set by agreement with VASP, so a repeat in VASP isn't wholly independent.", "caveats": ["The learned potential treated Dy as Y. DFT has Dy with its 4f shell in the core, so the edges leave out any 4f levels.", "By our own rule, a cell is partly crystallised if its cations' strongest Bragg peak is over half a perfect crystal's. Glassy ones have 0.15 to 0.4 of it, and some lie between.", "The hybrid's gaps of these glasses can miss those of real films by about 2 eV either way. Silica's is 9.9 eV against a measured 8.9 (Afanas'ev and Stesmans, 2000), and MgO's barriers on GaN are 2.3 eV for holes and 0.1 for electrons, against a measured 1.2 and 2.8 (Supardan and colleagues, 2019)."], "quench_ps": 13.8, "partly_crystallised": false, "density_g_cm3": 7.314, "optical_permittivity_zz": 3.472, "gap_ev": {"r2scan": 4.129, "hse06": 5.221, "dielectric_dependent_pbe0": 6.349, "dielectric_dependent_pbe0_with_vibrations": 6.189}, "cations": {"Dy": {"anions_around": 6.667, "median_bond_angstrom": 2.317}, "Ta": {"anions_around": 5.444, "median_bond_angstrom": 1.927}}, "largest_force_left_ev_angstrom": 0.036, "structure_from_learned_potential": {"lattice_angstrom": [[11.203, 0.0, 0.0], [0.0, 11.203, 0.0], [0.0, 0.0, 11.203]], "sites_fractional": [["Dy", 0.7201, 0.9174, 0.4853], ["O", 0.9955, 0.5357, 0.7849], ["Ta", 0.5372, 0.2156, 0.4322], ["Dy", 0.2178, 0.9065, 0.7171], ["O", 0.8849, 0.0498, 0.1327], ["Dy", 0.2641, 0.216, 0.2157], ["Ta", 0.2035, 0.9466, 0.0296], ["Ta", 0.7406, 0.3835, 0.5352], ["O", 0.884, 0.3946, 0.6222], ["Dy", 0.2401, 0.2258, 0.6084], ["O", 0.8406, 0.2775, 0.3635], ["O", 0.4688, 0.6048, 0.036], ["Ta", 0.0771, 0.4773, 0.6213], ["O", 0.1266, 0.842, 0.5415], ["O", 0.2166, 0.8072, 0.9001], ["O", 0.6967, 0.4057, 0.8581], ["O", 0.0764, 0.869, 0.0858], ["Ta", 0.0289, 0.2775, 0.3774], ["O", 0.0329, 0.3357, 0.9726], ["O", 0.2915, 0.0217, 0.8772], ["Ta", 0.3987, 0.1484, 0.9162], ["O", 0.1963, 0.4575, 0.1321], ["Dy", 0.9316, 0.8705, 0.2125], ["O", 0.2333, 0.6362, 0.4454], ["O", 0.4576, 0.407, 0.9086], ["O", 0.6346, 0.4408, 0.1089], ["O", 0.2697, 0.0323, 0.1623], ["O", 0.617, 0.3529, 0.3823], ["Ta", 0.5887, 0.4923, 0.9629], ["Ta", 0.7834, 0.1258, 0.2654], ["O", 0.8893, 0.9399, 0.5846], ["Dy", 0.2366, 0.3911, 0.9212], ["O", 0.432, 0.2535, 0.5581], ["Ta", 0.847, 0.6553, 0.4852], ["O", 0.0954, 0.0905, 0.0013], ["O", 0.035, 0.6294, 0.0033], ["Ta", 0.1765, 0.7835, 0.389], ["Ta", 0.6898, 0.785, 0.0053], ["O", 0.8597, 0.1863, 0.9144], ["Ta", 0.3308, 0.5993, 0.5896], ["O", 0.9451, 0.4845, 0.2065], ["O", 0.3182, 0.2494, 0.0284], ["O", 0.0892, 0.6992, 0.2589], ["O", 0.18, 0.6079, 0.6934], ["O", 0.0721, 0.9268, 0.3498], ["O", 0.6654, 0.1062, 0.4157], ["O", 0.4697, 0.6726, 0.5125], ["O", 0.243, 0.4377, 0.5747], ["O", 0.0919, 0.3364, 0.7159], ["O", 0.7476, 0.7217, 0.5947], ["Ta", 0.0742, 0.5652, 0.1511], ["Dy", 0.6832, 0.1042, 0.9855], ["O", 0.1241, 0.0576, 0.6315], ["O", 0.6609, 0.2515, 0.5961], ["Ta", 0.0224, 0.99, 0.5111], ["O", 0.2551, 0.5896, 0.9116], ["O", 0.4847, 0.0635, 0.0326], ["O", 0.052, 0.2365, 0.2103], ["O", 0.3335, 0.7666, 0.6456], ["O", 0.4358, 0.167, 0.3091], ["O", 0.0422, 0.4227, 0.454], ["O", 0.8558, 0.0018, 0.3525], ["Dy", 0.5232, 0.3399, 0.7256], ["O", 0.6657, 0.6448, 0.9001], ["O", 0.5766, 0.822, 0.1149], ["O", 0.3229, 0.8513, 0.362], ["O", 0.7177, 0.9261, 0.9264], ["O", 0.0378, 0.7994, 0.7725], ["O", 0.3381, 0.8335, 0.0846], ["O", 0.327, 0.2565, 0.7864], ["O", 0.6514, 0.4868, 0.6229], ["O", 0.9897, 0.1576, 0.4832], ["Dy", 0.4642, 0.9554, 0.207], ["Ta", 0.3689, 0.7152, 0.9629], ["O", 0.4709, 0.7687, 0.8499], ["O", 0.781, 0.5178, 0.4142], ["O", 0.4376, 0.5315, 0.7014], ["Ta", 0.4389, 0.8618, 0.5188], ["O", 0.9928, 0.6236, 0.5505], ["Ta", 0.0955, 0.6679, 0.8419], ["Dy", 0.7666, 0.4196, 0.2392], ["O", 0.5434, 0.904, 0.3886], ["Dy", 0.8942, 0.364, 0.8227], ["O", 0.5731, 0.8706, 0.6198], ["O", 0.5522, 0.1777, 0.8454], ["O", 0.3551, 0.9921, 0.5787], ["O", 0.8195, 0.7543, 0.0989], ["Dy", 0.5814, 0.6813, 0.6967], ["O", 0.8421, 0.7737, 0.3732], ["O", 0.1943, 0.2391, 0.4013], ["O", 0.8088, 0.2524, 0.1378], ["Ta", 0.9706, 0.1918, 0.0446], ["O", 0.6508, 0.0685, 0.1866]]}, "structure_after_r2scan": {"lattice_angstrom": [[11.278, -0.165, 0.146], [-0.165, 11.335, -0.236], [0.146, -0.236, 11.048]], "sites_fractional": [["Dy", 0.7205, 0.9052, 0.4814], ["O", 0.0021, 0.5327, 0.7885], ["Ta", 0.5399, 0.2067, 0.4408], ["Dy", 0.2238, 0.9092, 0.717], ["O", 0.9015, 0.0525, 0.1398], ["Dy", 0.2723, 0.2131, 0.2261], ["Ta", 0.2064, 0.9477, 0.0284], ["Ta", 0.7364, 0.3842, 0.5429], ["O", 0.8764, 0.3957, 0.6282], ["Dy", 0.2323, 0.2315, 0.6141], ["O", 0.843, 0.2645, 0.3596], ["O", 0.4719, 0.6134, 0.0353], ["Ta", 0.0733, 0.4782, 0.6196], ["O", 0.1289, 0.8419, 0.5465], ["O", 0.2293, 0.8102, 0.8961], ["O", 0.7138, 0.4035, 0.879], ["O", 0.0775, 0.8686, 0.0794], ["Ta", 0.0261, 0.2672, 0.3773], ["O", 0.0431, 0.3328, 0.974], ["O", 0.2967, 0.0264, 0.8773], ["Ta", 0.3979, 0.1575, 0.9207], ["O", 0.1988, 0.4711, 0.1332], ["Dy", 0.9298, 0.8626, 0.2065], ["O", 0.2299, 0.638, 0.4402], ["O", 0.4691, 0.4159, 0.9131], ["O", 0.6402, 0.4723, 0.1225], ["O", 0.2658, 0.0347, 0.1676], ["O", 0.62, 0.3414, 0.3857], ["Ta", 0.6029, 0.5018, 0.9676], ["Ta", 0.7824, 0.115, 0.2628], ["O", 0.8872, 0.9336, 0.5831], ["Dy", 0.2484, 0.4021, 0.9398], ["O", 0.4254, 0.2537, 0.5615], ["Ta", 0.8491, 0.6499, 0.4835], ["O", 0.0998, 0.0858, 0.996], ["O", 0.0336, 0.6305, 0.0064], ["Ta", 0.1751, 0.7822, 0.3894], ["Ta", 0.6763, 0.801, 0.9859], ["O", 0.8714, 0.179, 0.9089], ["Ta", 0.3275, 0.5985, 0.5825], ["O", 0.9387, 0.4829, 0.2051], ["O", 0.3225, 0.2609, 0.0402], ["O", 0.084, 0.7009, 0.2571], ["O", 0.1791, 0.6112, 0.6902], ["O", 0.0671, 0.9205, 0.3558], ["O", 0.663, 0.0977, 0.4196], ["O", 0.468, 0.6674, 0.503], ["O", 0.2375, 0.4396, 0.5672], ["O", 0.0802, 0.3327, 0.7009], ["O", 0.7443, 0.7181, 0.5904], ["Ta", 0.0696, 0.5643, 0.1513], ["Dy", 0.6802, 0.1202, 0.9797], ["O", 0.1277, 0.0594, 0.6392], ["O", 0.6517, 0.2524, 0.5989], ["Ta", 0.0262, 0.986, 0.5195], ["O", 0.2599, 0.5981, 0.9138], ["O", 0.4797, 0.0798, 0.0373], ["O", 0.0609, 0.2398, 0.2082], ["O", 0.3366, 0.7645, 0.6461], ["O", 0.4388, 0.1576, 0.3144], ["O", 0.0363, 0.4159, 0.4509], ["O", 0.8353, 0.9815, 0.3375], ["Dy", 0.5115, 0.3441, 0.726], ["O", 0.6664, 0.6463, 0.8879], ["O", 0.5637, 0.8335, 0.1012], ["O", 0.3209, 0.8515, 0.3599], ["O", 0.7066, 0.9428, 0.9143], ["O", 0.044, 0.7986, 0.7834], ["O", 0.3338, 0.8395, 0.0899], ["O", 0.3228, 0.2661, 0.7952], ["O", 0.6464, 0.4858, 0.635], ["O", 0.9841, 0.1408, 0.4758], ["Dy", 0.4613, 0.9613, 0.2095], ["Ta", 0.3774, 0.7213, 0.9679], ["O", 0.4864, 0.7761, 0.856], ["O", 0.7815, 0.5069, 0.4194], ["O", 0.4284, 0.532, 0.6943], ["Ta", 0.4411, 0.8541, 0.5147], ["O", 0.99, 0.6192, 0.5532], ["Ta", 0.1023, 0.6707, 0.8461], ["Dy", 0.765, 0.4062, 0.2379], ["O", 0.5453, 0.894, 0.382], ["Dy", 0.9055, 0.359, 0.8276], ["O", 0.5722, 0.8642, 0.6162], ["O", 0.5475, 0.1868, 0.8433], ["O", 0.3623, 0.9847, 0.5798], ["O", 0.8042, 0.7787, 0.0788], ["Dy", 0.5752, 0.6795, 0.6926], ["O", 0.8467, 0.7584, 0.3663], ["O", 0.1887, 0.2337, 0.4091], ["O", 0.8038, 0.2425, 0.129], ["Ta", 0.9774, 0.1863, 0.0403], ["O", 0.6502, 0.0675, 0.1783]]}, "run_times": ["r²SCAN and HSE06 on the channel's crystal in our DFT code (4 atoms): 11 s on 16 vCPUs (Intel Xeon).", "melt, quench and vibrations of the glass with PET-MAD, 6 runs (93 atoms): 1,343 to 2,155 s each on 4 vCPUs (AMD EPYC).", "r²SCAN relaxation of the glass in our DFT code, 6 runs (93 atoms): 147 to 464 s each on 16 vCPUs (AMD EPYC, Intel Xeon).", "levels of the glass in our DFT code, once with HSE06 and twice with dielectric-dependent PBE0, 6 runs (93 atoms): 203 to 456 s each on 16 vCPUs (AMD EPYC, Intel Xeon).", "melt and quench of the insulator on the channel with PET-MAD, 10 runs (276 atoms): 1,276 to 2,530 s each on 16 vCPUs (AMD EPYC).", "r²SCAN relaxation of the stack in our DFT code, 10 runs (366 atoms): 331 to 1,063 s each on 16 vCPUs (AMD EPYC, Intel Xeon)."]}